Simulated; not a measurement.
{"material": "amorphous Al₂Ba₂O₅ on monolayer MoS₂", "family": "amorphous insulators on monolayer channels", "design": {"channel": "MoS2", "host": "Al", "guest": "Ba", "share": 0.5, "nitrogen": 0}, "what": "one periodic stack of amorphous Al₂Ba₂O₅ and monolayer MoS₂, with two interfaces", "formula": "Al26Ba26Mo12H8O69S24", "method": "A stack is periodic, with one perfect trigonal prismatic sheet of 12 formula units between the two faces of a film of the insulator. The film was melted and quenched alone by the learned potential PET-MAD, with every mass set to 25 u, and four hydrogens on each face, which extra anions balance (two H₂O in an oxide). Restraints kept it within 21 Å, the anions apart, and each hydrogen on an anion near its face. That potential, with D3's dispersion, laid the sheet on the film and set the stack's height. Then r²SCAN+rVV10 relaxed its atoms for up to about eight steps at Γ, and r²SCAN at one other k-point lined up the sheet and the film's middle by the potentials at their atoms. The insulator's edges are medians over 6 cells of the glass alone, which PET-MAD quenched and r²SCAN relaxed. They are from PBE0 with 1/ε∞ of exact exchange, in one snapshot of PET-MAD's zero-point and 300 K vibrations. The sheet is cut from the 2H crystal, as r²SCAN+rVV10 relaxes that. Its edges are the free sheet's in HSE06, each moved as spin–orbit coupling moves r²SCAN's. The code is our DFT code, but for the crystal, the spin–orbit shifts and the glass's ε∞, which are VASP's.", "check_against_measurements": {"summary": "This method failed its check, against 20 barriers for holes by photoemission on MoS₂ and WS₂ of one or more layers. A change of insulator was 1.31 eV off (root mean square), where 0.5 was allowed and predicting no change gives 1.28. The values were 1.0 eV off, and the worst, one each of TiO₂ and ZnO, 2.5 eV. Three changes of channel on silica were 0.95 eV off, against 0.57. Six conduction edges by internal photoemission were from 0.4 eV too low to 1.4 eV too high. These figures are from before hydrogen was tethered to the anions in the melt. The channel's gap, which the barrier for electrons subtracts, is unchecked, as are the density, the permittivity and the bonds.", "properties": {}}, "caveats": ["The barriers rest on the dipoles of the film's faces, which the potential and the assumed amount of hydrogen set, and the standard errors leave that out. The potential feels no long-range field, and nothing keeps a film unpolarised. So a stack's barriers are for the film's middle, between faces whose own can differ by 2 eV. An insulator that is grown on a sheet may meet it quite differently, and its screening of the sheet's gap isn't included.", "A stack has a gap if r²SCAN gives it over 0.3 eV at its one k-point. The others are averaged in, and the mean is unsound if they are the majority.", "By our own rule, a cell is partly crystallised if its cations' strongest Bragg peak is over half a perfect crystal's. Glassy ones have 0.15 to 0.4 of it, and some lie between.", "The hybrid's gaps of these glasses can miss those of real films by about 2 eV either way. Silica's is 9.9 eV against a measured 8.9 (Afanas'ev and Stesmans, 2000).", "The quick quench leaves defects in some films, such as molecules of water, or silicon with under four anions."], "against_photoemission": "This very pair wasn't compared. In the check's Al₂O₃ on monolayer MoS₂, the insulator's conduction edge over the channel's valence edge is 0.31 eV above one group's measured value, and the barrier for holes is 0.61 eV below one group's measured value. In the check's Al₂O₃ on multilayer MoS₂, the barrier for holes is within 0.1 eV of the median of 2 series of measurements (whose values span 0.0 eV). In the check's Al₀.₅₇Hf₀.₄₃O₁.₇₂ on multilayer MoS₂, the barrier for holes is 0.18 eV below one group's measured value. In the check's Al₀.₇₁Hf₀.₂₉O₁.₆₅ on multilayer MoS₂, the barrier for holes is 0.25 eV below one group's measured value. This design may miss by another amount.", "this_stack": {"electron_barrier_ev": null, "hole_barrier_ev": null, "r2scan_gap_at_one_k_point_ev": 0.085}, "mean_of_all_stacks": {"electron_barrier_ev": null, "hole_barrier_ev": null, "percent_with_a_gap": 31.25}, "partly_crystallised": false, "strongest_bragg_peak_of_the_cations": 0.177, "closest_pair_across_without_hydrogen": {"atoms": "S–O", "angstrom": 3.25}, "hydrogens_on_no_anion": 0, "oxygens_with_two_or_more_hydrogens": 0, "quench_ps": 14.7, "structure_from_learned_potential": {"lattice_angstrom": [[11.0, 0.0, 0.0], [-5.5, 9.526, 0.0], [0.0, 0.0, 28.206]], "sites_fractional": [["Mo", 0.1839, 0.6616, 0.068], ["S", 0.8514, 0.3291, 0.0125], ["S", 0.852, 0.329, 0.1232], ["Mo", 0.3499, 0.9945, 0.0687], ["S", 0.0172, 0.6618, 0.0134], ["S", 0.0174, 0.6615, 0.1231], ["Mo", 0.1833, 0.1629, 0.0682], ["S", 0.8513, 0.8284, 0.0131], ["S", 0.8508, 0.8292, 0.1228], ["Mo", 0.3515, 0.4953, 0.0677], ["S", 0.0184, 0.1626, 0.0125], ["S", 0.0175, 0.163, 0.1232], ["Mo", 0.517, 0.8266, 0.0677], ["S", 0.184, 0.4953, 0.0129], ["S", 0.1839, 0.4947, 0.1226], ["Mo", 0.5177, 0.3305, 0.0687], ["S", 0.1821, 0.9943, 0.0141], ["S", 0.1826, 0.9958, 0.1232], ["Mo", 0.6831, 0.661, 0.0679], ["S", 0.3515, 0.3281, 0.0132], ["S", 0.3503, 0.3292, 0.1231], ["Mo", 0.8536, 0.9967, 0.0676], ["S", 0.5175, 0.6616, 0.0124], ["S", 0.5171, 0.6615, 0.1233], ["Mo", 0.6867, 0.1633, 0.0679], ["S", 0.3506, 0.8288, 0.013], ["S", 0.351, 0.8273, 0.1231], ["Mo", 0.8506, 0.4946, 0.0681], ["S", 0.5189, 0.1634, 0.0147], ["S", 0.5186, 0.163, 0.1231], ["Mo", 0.0168, 0.8277, 0.0684], ["S", 0.684, 0.4944, 0.013], ["S", 0.6847, 0.4959, 0.1233], ["Mo", 0.0169, 0.3275, 0.0677], ["S", 0.6852, 0.9951, 0.0131], ["S", 0.6859, 0.9945, 0.1218], ["Ba", 0.9105, 0.7727, 0.8857], ["Al", 0.1123, 0.6985, 0.4281], ["O", 0.7867, 0.9118, 0.6778], ["O", 0.5833, 0.7041, 0.5284], ["Ba", 0.457, 0.7485, 0.3546], ["O", 0.7433, 0.2096, 0.4861], ["Ba", 0.7831, 0.7937, 0.7615], ["O", 0.5618, 0.2343, 0.3549], ["O", 0.7104, 0.2114, 0.5823], ["O", 0.1758, 0.6016, 0.3971], ["O", 0.9334, 0.1502, 0.4303], ["O", 0.5231, 0.7088, 0.6362], ["O", 0.7436, 0.851, 0.4061], ["O", 0.0577, 0.8565, 0.2916], ["O", 0.0993, 0.7202, 0.6898], ["Ba", 0.2494, 0.6103, 0.6499], ["O", 0.7176, 0.3178, 0.7266], ["Ba", 0.8605, 0.2437, 0.6635], ["O", 0.35, 0.3958, 0.2448], ["Al", 0.6646, 0.7875, 0.4703], ["O", 0.253, 0.6044, 0.5217], ["O", 0.9844, 0.3444, 0.3524], ["Al", 0.1154, 0.3091, 0.7518], ["Ba", 0.4707, 0.009, 0.4552], ["Ba", 0.7269, 0.9485, 0.5827], ["O", 0.1338, 0.7302, 0.5771], ["O", 0.5915, 0.9886, 0.6619], ["Al", 0.8605, 0.1382, 0.4866], ["Al", 0.714, 0.4275, 0.6825], ["O", 0.9385, 0.7864, 0.6224], ["Al", 0.9365, 0.6659, 0.6628], ["O", 0.5367, 0.5755, 0.3721], ["O", 0.1047, 0.3736, 0.6128], ["O", 0.5544, 0.3681, 0.6544], ["O", 0.4285, 0.5023, 0.8575], ["O", 0.2575, 0.173, 0.4674], ["O", 0.0228, 0.6045, 0.3172], ["O", 0.5878, 0.8142, 0.2601], ["Al", 0.7055, 0.6764, 0.3926], ["O", 0.5018, 0.1671, 0.8376], ["Al", 0.8243, 0.6048, 0.4901], ["O", 0.7431, 0.1788, 0.2939], ["O", 0.4195, 0.8814, 0.8328], ["Al", 0.6607, 0.2649, 0.5312], ["O", 0.7227, 0.6559, 0.4549], ["Al", 0.0996, 0.2336, 0.5802], ["O", 0.7942, 0.6048, 0.705], ["O", 0.0245, 0.258, 0.8075], ["Al", 0.6024, 0.1075, 0.3359], ["Ba", 0.183, 0.7429, 0.2486], ["O", 0.1356, 0.4679, 0.7309], ["O", 0.6624, 0.0544, 0.3862], ["O", 0.271, 0.2638, 0.5686], ["O", 0.9038, 0.9665, 0.8333], ["O", 0.7249, 0.6434, 0.2391], ["O", 0.7913, 0.6112, 0.8219], ["Al", 0.5598, 0.0454, 0.8507], ["Ba", 0.5708, 0.4514, 0.303], ["Ba", 0.6417, 0.5782, 0.5951], ["Al", 0.9151, 0.2122, 0.3084], ["O", 0.711, 0.0797, 0.8199], ["Ba", 0.0318, 0.9475, 0.4606], ["O", 0.2672, 0.2978, 0.3335], ["Ba", 0.5756, 0.024, 0.2292], ["O", 0.9444, 0.5863, 0.4535], ["Ba", 0.2292, 0.3555, 0.4174], ["Ba", 0.799, 0.3581, 0.4036], ["Ba", 0.3004, 0.252, 0.6699], ["O", 0.1957, 0.8587, 0.7762], ["Ba", 0.3587, 0.1134, 0.914], ["O", 0.1741, 0.8973, 0.8725], ["Al", 0.992, 0.7362, 0.3385], ["Al", 0.1043, 0.5202, 0.342], ["Al", 0.4344, 0.7131, 0.5132], ["O", 0.2144, 0.8108, 0.4736], ["O", 0.4526, 0.9637, 0.3117], ["O", 0.0121, 0.0872, 0.6194], ["Al", 0.2152, 0.3666, 0.2864], ["O", 0.8638, 0.4882, 0.6415], ["Al", 0.0429, 0.8272, 0.5714], ["Ba", 0.361, 0.6236, 0.7886], ["O", 0.4947, 0.7651, 0.454], ["Ba", 0.963, 0.54, 0.7708], ["O", 0.038, 0.9346, 0.7149], ["Ba", 0.9798, 0.4514, 0.5533], ["O", 0.9068, 0.181, 0.8962], ["O", 0.1569, 0.6301, 0.838], ["O", 0.5441, 0.7917, 0.7368], ["O", 0.7758, 0.9557, 0.4944], ["O", 0.9122, 0.7492, 0.5273], ["O", 0.3206, 0.0287, 0.6927], ["Ba", 0.2812, 0.0731, 0.3245], ["Ba", 0.5283, 0.0433, 0.7443], ["Al", 0.8091, 0.0284, 0.3893], ["O", 0.9863, 0.2107, 0.5315], ["O", 0.7329, 0.4475, 0.5217], ["Al", 0.9684, 0.0133, 0.6769], ["Ba", 0.1516, 0.4133, 0.8852], ["Al", 0.301, 0.1619, 0.5266], ["O", 0.8844, 0.0516, 0.3338], ["O", 0.2358, 0.5356, 0.3032], ["Al", 0.2355, 0.8149, 0.8332], ["O", 0.4753, 0.1815, 0.5267], ["Ba", 0.1628, 0.0811, 0.8045], ["Al", 0.6028, 0.84, 0.6791], ["Al", 0.8778, 0.1129, 0.8359], ["Al", 0.1694, 0.8869, 0.7162], ["O", 0.3346, 0.0129, 0.2295], ["O", 0.1804, 0.9866, 0.548], ["O", 0.0994, 0.8189, 0.3888], ["O", 0.1832, 0.1931, 0.8942], ["O", 0.5767, 0.0538, 0.9137], ["Ba", 0.5626, 0.399, 0.7992], ["O", 0.0433, 0.2547, 0.2653], ["Ba", 0.8738, 0.9075, 0.2599], ["Al", 0.2453, 0.7628, 0.5294], ["O", 0.8152, 0.6584, 0.3535], ["O", 0.4308, 0.8643, 0.5393], ["Ba", 0.4436, 0.0494, 0.6107], ["O", 0.0233, 0.1697, 0.7118], ["O", 0.2874, 0.3314, 0.76], ["H", 0.3094, 0.05, 0.2029], ["H", 0.5835, 0.7317, 0.2461], ["H", 0.7206, 0.6138, 0.2068], ["H", 0.3459, 0.4187, 0.2123], ["H", 0.57, 0.973, 0.929], ["H", 0.0866, 0.1363, 0.904], ["H", 0.4911, 0.5586, 0.8824], ["H", 0.8222, 0.1576, 0.9134]]}, "structure_after_r2scan": {"lattice_angstrom": [[11.0, 0.0, 0.0], [-5.5, 9.526, 0.0], [0.0, 0.0, 28.206]], "sites_fractional": [["Mo", 0.1919, 0.6567, 0.0713], ["S", 0.8589, 0.3232, 0.0157], ["S", 0.8586, 0.3228, 0.1268], ["Mo", 0.3579, 0.9895, 0.0714], ["S", 0.0249, 0.6559, 0.016], ["S", 0.0251, 0.656, 0.1268], ["Mo", 0.192, 0.1572, 0.0712], ["S", 0.8586, 0.8228, 0.0158], ["S", 0.8586, 0.8232, 0.1266], ["Mo", 0.3589, 0.49, 0.071], ["S", 0.0261, 0.1572, 0.0156], ["S", 0.026, 0.1568, 0.1268], ["Mo", 0.5254, 0.8227, 0.0713], ["S", 0.1915, 0.4898, 0.0159], ["S", 0.1919, 0.4895, 0.1265], ["Mo", 0.525, 0.3248, 0.0711], ["S", 0.1902, 0.9888, 0.0164], ["S", 0.1911, 0.9898, 0.1265], ["Mo", 0.6914, 0.6566, 0.0713], ["S", 0.3585, 0.3234, 0.0155], ["S", 0.3585, 0.3237, 0.1266], ["Mo", 0.8605, 0.9906, 0.0709], ["S", 0.5253, 0.6569, 0.0158], ["S", 0.5248, 0.656, 0.1267], ["Mo", 0.6932, 0.1571, 0.071], ["S", 0.3588, 0.8234, 0.016], ["S", 0.3586, 0.8232, 0.1268], ["Mo", 0.8584, 0.4892, 0.0713], ["S", 0.5261, 0.1575, 0.0167], ["S", 0.5251, 0.1583, 0.1258], ["Mo", 0.0247, 0.8223, 0.0714], ["S", 0.6923, 0.4905, 0.0159], ["S", 0.6919, 0.4903, 0.1265], ["Mo", 0.0248, 0.3224, 0.0713], ["S", 0.6928, 0.9896, 0.016], ["S", 0.6938, 0.9897, 0.1259], ["Ba", 0.9162, 0.7804, 0.8844], ["Al", 0.1043, 0.6935, 0.427], ["O", 0.7876, 0.9152, 0.676], ["O", 0.5837, 0.7075, 0.5288], ["Ba", 0.4458, 0.7413, 0.3622], ["O", 0.7444, 0.2117, 0.4842], ["Ba", 0.784, 0.8, 0.7611], ["O", 0.5382, 0.2136, 0.3569], ["O", 0.7111, 0.2092, 0.5807], ["O", 0.1692, 0.5981, 0.3956], ["O", 0.928, 0.1419, 0.4267], ["O", 0.5194, 0.7117, 0.6366], ["O", 0.7331, 0.8396, 0.4031], ["O", 0.0408, 0.8483, 0.2912], ["O", 0.1017, 0.7268, 0.6895], ["Ba", 0.2439, 0.615, 0.6463], ["O", 0.717, 0.3261, 0.7279], ["Ba", 0.8626, 0.2497, 0.6636], ["O", 0.3364, 0.3956, 0.2408], ["Al", 0.6611, 0.7838, 0.4701], ["O", 0.2531, 0.6053, 0.5218], ["O", 0.9733, 0.3385, 0.3509], ["Al", 0.1161, 0.3125, 0.7508], ["Ba", 0.467, 0.0137, 0.455], ["Ba", 0.729, 0.958, 0.5807], ["O", 0.1347, 0.7322, 0.576], ["O", 0.5935, 0.9943, 0.661], ["Al", 0.8591, 0.1369, 0.4833], ["Al", 0.7156, 0.434, 0.6826], ["O", 0.9404, 0.7898, 0.6211], ["Al", 0.9385, 0.6715, 0.6623], ["O", 0.5211, 0.5591, 0.3752], ["O", 0.1032, 0.3731, 0.6105], ["O", 0.5574, 0.3756, 0.6536], ["O", 0.4335, 0.5106, 0.8547], ["O", 0.2621, 0.1693, 0.4635], ["O", 0.0173, 0.5999, 0.3152], ["O", 0.5898, 0.8295, 0.2316], ["Al", 0.6942, 0.663, 0.3927], ["O", 0.5067, 0.1742, 0.8396], ["Al", 0.8217, 0.6023, 0.4898], ["O", 0.7284, 0.1753, 0.2946], ["O", 0.4247, 0.8884, 0.8335], ["Al", 0.6607, 0.2649, 0.5303], ["O", 0.7178, 0.6515, 0.455], ["Al", 0.0994, 0.2337, 0.5777], ["O", 0.796, 0.612, 0.7046], ["O", 0.0298, 0.2626, 0.8075], ["Al", 0.5857, 0.0935, 0.3363], ["Ba", 0.2035, 0.7586, 0.256], ["O", 0.1333, 0.4692, 0.729], ["O", 0.6497, 0.0411, 0.3853], ["O", 0.2704, 0.2652, 0.5649], ["O", 0.9104, 0.9732, 0.8343], ["O", 0.6892, 0.6395, 0.2386], ["O", 0.7968, 0.6187, 0.8217], ["Al", 0.5651, 0.0518, 0.8511], ["Ba", 0.547, 0.4346, 0.3041], ["Ba", 0.649, 0.5866, 0.5949], ["Al", 0.9023, 0.2067, 0.3073], ["O", 0.716, 0.0855, 0.8205], ["Ba", 0.0268, 0.9481, 0.4603], ["O", 0.2597, 0.2902, 0.3298], ["Ba", 0.5689, 0.0385, 0.2279], ["O", 0.9392, 0.5786, 0.4533], ["Ba", 0.2477, 0.3628, 0.4166], ["Ba", 0.7883, 0.3547, 0.4015], ["Ba", 0.302, 0.2616, 0.6681], ["O", 0.2018, 0.8651, 0.7757], ["Ba", 0.3618, 0.1161, 0.9138], ["O", 0.1799, 0.9024, 0.8728], ["Al", 0.9753, 0.7235, 0.337], ["Al", 0.0955, 0.5132, 0.341], ["Al", 0.4341, 0.7145, 0.5136], ["O", 0.2112, 0.8084, 0.4713], ["O", 0.4394, 0.946, 0.3105], ["O", 0.0163, 0.0919, 0.6189], ["Al", 0.2039, 0.3612, 0.2844], ["O", 0.8669, 0.4927, 0.6424], ["Al", 0.0433, 0.8282, 0.5698], ["Ba", 0.361, 0.628, 0.7845], ["O", 0.4909, 0.7607, 0.4539], ["Ba", 0.9677, 0.5492, 0.7694], ["O", 0.0389, 0.9388, 0.7151], ["Ba", 0.9798, 0.4505, 0.5494], ["O", 0.9108, 0.1884, 0.8965], ["O", 0.1615, 0.6358, 0.8374], ["O", 0.5499, 0.8037, 0.7368], ["O", 0.7739, 0.9543, 0.4918], ["O", 0.9121, 0.7487, 0.5259], ["O", 0.3228, 0.0369, 0.6927], ["Ba", 0.261, 0.0603, 0.3322], ["Ba", 0.5301, 0.0485, 0.7441], ["Al", 0.7992, 0.0186, 0.3874], ["O", 0.9851, 0.2067, 0.5287], ["O", 0.7314, 0.4474, 0.5226], ["Al", 0.9699, 0.0169, 0.6761], ["Ba", 0.159, 0.4203, 0.8818], ["Al", 0.3008, 0.1617, 0.5239], ["O", 0.8658, 0.0414, 0.3301], ["O", 0.2297, 0.5305, 0.3028], ["Al", 0.2408, 0.8205, 0.8328], ["O", 0.4752, 0.1813, 0.5254], ["Ba", 0.1673, 0.0875, 0.8032], ["Al", 0.6039, 0.8456, 0.6784], ["Al", 0.8829, 0.1185, 0.8362], ["Al", 0.1723, 0.8936, 0.7159], ["O", 0.3299, 0.0362, 0.234], ["O", 0.1787, 0.9877, 0.5457], ["O", 0.0831, 0.8088, 0.3874], ["O", 0.1857, 0.1958, 0.8982], ["O", 0.5849, 0.0591, 0.9147], ["Ba", 0.567, 0.4034, 0.7972], ["O", 0.0301, 0.2494, 0.2636], ["Ba", 0.8682, 0.9075, 0.2563], ["Al", 0.2439, 0.7637, 0.5276], ["O", 0.7977, 0.6352, 0.353], ["O", 0.4294, 0.867, 0.5377], ["Ba", 0.4415, 0.0512, 0.6098], ["O", 0.0223, 0.1717, 0.7117], ["O", 0.2884, 0.3362, 0.7593], ["H", 0.2939, 0.0883, 0.2173], ["H", 0.5913, 0.7415, 0.229], ["H", 0.6931, 0.5941, 0.2099], ["H", 0.3654, 0.4721, 0.2189], ["H", 0.5819, 0.9774, 0.9281], ["H", 0.0859, 0.1414, 0.9044], ["H", 0.5032, 0.575, 0.8766], ["H", 0.8223, 0.1676, 0.9105]]}, "definitions": "The barrier for holes is the channel's valence edge less the insulator's, and that for electrons is the insulator's conduction edge less the channel's. By our own rule, the glass's valence edge passes over one filled level for every 20 anions, which in oxides usually puts it 0.2 to 0.7 eV under the highest, and with nitrogen can put it further. Its conduction edge passes over up to as many empty levels that are spread over fewer than ten atoms.", "notes_on_the_results": {"why_null": "Most of this design's stacks have no gap, so charge can cross their interfaces and pin the line-up. The mean barriers are left null, as are those of each stack with no gap."}, "run_times": ["r²SCAN and HSE06 on the channel in our DFT code, 2 runs (3 to 12 atoms): 8 to 30 s each on 16 vCPUs (AMD EPYC, Intel Xeon).", "melt, quench and vibrations of the glass with PET-MAD, 6 runs (108 atoms): 2,791 to 3,076 s each on 4 vCPUs (AMD EPYC).", "r²SCAN relaxation of the glass in our DFT code, 6 runs (108 atoms): 156 to 1,293 s each on 16 vCPUs (AMD EPYC, Intel Xeon).", "levels of the glass in our DFT code, once with HSE06 and twice with dielectric-dependent PBE0, 6 runs (108 atoms): 213 to 535 s each on 16 vCPUs (AMD EPYC, Intel Xeon).", "melt and quench of the film with PET-MAD, 16 runs (129 atoms): 1,445 to 2,740 s each on 4 vCPUs (AMD EPYC, Intel Xeon).", "relaxation of the sheet on the film with PET-MAD and D3, 16 runs (165 atoms): 342 to 574 s each on 4 vCPUs (AMD EPYC).", "r²SCAN+rVV10 relaxation of the stack in our DFT code, 16 runs (165 atoms): 87 to 425 s each on 16 vCPUs (AMD EPYC, Intel Xeon)."]}